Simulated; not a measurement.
{"formula": "K4ReO5", "space_group": "I4", "property": "refractive index and optical absorption", "method": {"name": "r²SCAN by independent particles, moved to HSE06's gap, without excitons, local fields, phonons or spin–orbit coupling", "program": "dft", "known_error": "We have no test on magnets, and in our tests on 54 other crystals with direct gaps over 1.2 eV, it missed the refractive index measured below the gap by 3% on average."}, "notes": ["Spin–orbit coupling, which is left out, may change the gap and this spectrum.", "The onsets share the error of HSE06's gap. In our one test on a magnet of a 4d or 5d metal HSE06's gap was about 2 eV wider than the measured one, and in 44 magnetic insulators of 3d metals it missed by 0.7 eV on average.", "Coordinates of k are in the reciprocal axes of the conventional cell.", "The remaining notes are on the crystal's structure and ground state.", "The magnetic orders were compared without spin–orbit coupling, which is strong on Re, and can change which is lowest.", "r²SCAN can choose the wrong magnetic order, or give one to a crystal that really has none."], "caution": "Some of these results are doubtful; see the notes after them.", "values": {"refractive_index_at_long_wavelengths": 1.82, "electronic_permittivity": 3.31, "refractive_index_at_589_nm": 2.13, "refractive_index_at_589_nm_by_polarisation": {"across c": 2.26, "along c": 1.83}, "birefringence_at_long_wavelengths": 0.135, "birefringence_at_589_nm": 0.432, "abbe_number": null, "onset_of_direct_absorption_at_1_per_μm_eV": 2.17, "onset_above_band_gap_eV": 0.04, "onset_of_direct_absorption_at_10_per_μm_eV": 2.19, "direct_absorption_at_589_nm_per_μm": 0, "efficiency_of_an_ideal_solar_cell_0.5_μm_thick_by_direct_absorption_percent": 10.2}, "structure": {"cell": {"a": 7.892, "c": 5.659}, "sites": [["K", "8c", 0.0945, 0.3018, 0], ["Re", "2a", 0, 0, 0.4541], ["O", "2a", 0, 0, 0.1428], ["O", "8c", 0.0742, 0.2208, 0.5418]], "relaxed_in": "r²SCAN", "starting_structure": "a calculated one from the Alexandria database"}, "ground_state": {"method": "r²SCAN", "program": "dft", "energy_above_hull_meV_per_atom": 50, "magnetic_order": "ferromagnetic"}, "notes_on_the_results": {"notes": ["Every transition is moved up by 1.26 eV, which makes the least direct gap 2.17 eV, as in HSE06. The band gap in HSE06 is 2.13 eV, and without phonons nothing is absorbed between the two.", "The transition across r²SCAN's least direct gap, at a point near k = (0.28, 0.19, 0.04), is weak: its Kane energy 2|p|²/m is 0.02 eV, as a mean over polarisations (0.03 across c and 0.00 along c). No transition at that point up to 3.0 eV higher has a mean Kane energy of 1 eV. But absorption is strong just above that gap, so the transition across the least direct gap doesn't describe the edge.", "The polarisations' onsets lie close together: their spread, from where one reaches 1 per μm to where all do, is 0.01 eV.", "Up to 9 eV, the mean ε₂, smoothed by 0.1 eV, has 5 peaks, of which the lowest in energy and the most prominent are 1.6 at 2.3 eV, 5.5 at 5.6 eV, 4.2 at 7.1 eV and 2.6 at 8.5 eV.", "The mean index doesn't rise from 656 nm to 486, where it is 1.94 and 1.68, so it has no Abbe number.", "Sunlight (AM1.5G) offers 12.0 mA/cm² above the band gap of 2.13 eV, of which a film 500 nm thick on a mirror, with no reflection at its front, absorbs 6.1. With only the radiative loss of a perfect absorber with that gap, a film's efficiency would be 10.2%. That is as uncertain as the absorption near the edge.", "The shift exceeds the gap that it corrects, so the strength of the absorption near the edge is uncertain. Where that absorption is strong, the index is uncertain too, even at long wavelengths. In a magnet one shift for all transitions is crude, and those within an ion's own shell, which colour many such crystals, are missing. If p, d or f levels of Re form a band edge, spin–orbit coupling mixes them, which can brighten a weak or forbidden transition, though not one that parity forbids.", "The remaining notes are on the crystal's structure and ground state.", "Without a U, the gap in r²SCAN of a compound with moments on an open d shell can be several times too narrow."]}, "run_times": {"this_property": ["HSE06 single point with band energies (10 atoms, 45 k-points, bands at 7 k-points, spin-polarised): 34 s on 16 vCPUs (Intel Xeon).", "r²SCAN single point with independent-particle optics (10 atoms, 256 k-points, 128-point k-mesh for the optics, 82 bands, k·p interpolation between the k-points, spin-polarised): 81 s on 4 vCPUs (Intel Xeon).", "r²SCAN single point with independent-particle optics (10 atoms, 256 k-points, 1 k-point for the optics, 20 empty bands, spin-polarised): 83 s on 4 vCPUs (Intel Xeon).", "Together these used 20 vCPU-minutes."]}}